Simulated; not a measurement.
{"formula": "Zn2Si2SbAs3", "space_group": "C2", "property": "point defect", "of": {"defect": "C on Sb's site"}, "method": {"name": "HSE06 supercell at one k-point, with the atoms held where r²SCAN left them after a search in PBEsol, and corrected for its size", "program": "VASP 6.6.1, with our DFT code for the band gap and the permittivities, and pydefect 0.10.1 for the correction"}, "notes": ["Charges from +1 to −1 were calculated, in a supercell of 48 atoms whose images lie 10.6 Å apart. There, at one mean-value k-point, away from Γ, VASP relaxed nine defect structures with PBEsol, and then, with r²SCAN, the best at each charge that the defect held. A relaxation stops, often at its first step in the second functional, once it is predicted to gain under 4 meV more in the first or 8 meV in the second, and that gain is counted. One that runs out of steps may have up to 50 meV left. The size correction (after Kumagai and Oba) uses a static permittivity of 13.1 to 13.9 by axis.", "Only the nearest neighbours are listed, so longer bonds may be left out.", "A shallow level's depth isn't the hybrid's own, since the model takes its mass and permittivity from the study in r²SCAN."], "caution": "Some of these results are doubtful; see the notes after them.", "values": {"host_band_gap_eV": 1.38, "stable_charges": [0, -1], "transition_levels": [{"charges": "0/-1", "above_valence_band_eV": 0.02, "below_conduction_band_eV": 1.36, "kind": "shallow acceptor"}]}, "structure": {"cell": {"a": 12.498, "b": 5.71, "c": 5.738, "beta": 116.67}, "sites": [["Zn", "4c", 0.1306, 0, 0.8673], ["Si", "4c", 0.1291, 0.5255, 0.3906], ["Sb", "2a", 0, 0.2702, 0], ["As", "2b", 0, 0.755, 0.5], ["As", "4c", 0.2499, 0.2658, 0.7359]], "relaxed_in": "r²SCAN", "starting_structure": "a calculated one, made by putting other elements into a structure from the Materials Project or the Crystallography Open Database and relaxing it with the learned potential PET-OMat"}, "ground_state": {"method": "r²SCAN", "program": "our DFT code", "energy_above_hull_meV_per_atom": 32, "magnetic_order": "none"}, "notes_on_the_results": {"notes": ["VASP then ran HSE06 on three of the defect's structures and on the perfect cell, with the atoms held. Those are the states that were stable in r²SCAN or might become so, and the hybrid hasn't tested any other charge. The valence-band top is the perfect cell's highest level, moved by r²SCAN's step from its k-point to the true top, and the gap of 1.4 eV is HSE06's by our DFT code. These values leave out spin–orbit coupling, which narrows the ground state's gap by 0.09 eV.", "As the Fermi level rises through the gap, the defect's charge goes from 0 to −1. (0/−1) is shallow: no deeper state of its hole was found, and a hydrogen-like model with a calculated band mass of 0.3 free-electron masses binds it by roughly 0.022 eV. No positive state was found to be stable in the gap (though the crossing (+1/−1) lies only 0.14 eV inside the valence band).", "Counting from the valence-band top, the study from r²SCAN's energies, in the same gap, has (0/−1) shallow, about 0.022 eV from the valence-band top by a hydrogen-like model.", "At a charge of −1, it has 2 Si at 1.89 Å and 2 Zn at 2.10 Å, where Sb had 2 Si at 2.55 Å and 2 Zn at 2.60 Å.", "In HSE06 some of the charge is in a band at a charge of 0, so that state is left out.", "These further numbers aren't settled. A state at a charge of 0 isn't counted, since some of the charge is in a band. If it is counted, then by HSE06's own states, at +1, 0 and −1, (0/−1) lies 0.05 eV above the valence-band top. The energy of so spread a hole depends on the cell. At its one k-point, the perfect crystal's highest filled level lies 0.24 eV below the valence-band top, and the hole gains up to 0.12 eV by exchange with itself.", "The remaining notes are on the crystal's structure and ground state.", "Without spin–orbit coupling, a narrow gap in r²SCAN of a compound of Sb, Te, Hg or Tl can be too wide as well as too narrow."], "on_the_method": {"known_error": "Only two deep acceptors' levels were checked, which were 0.06 and 0.13 eV deeper than measured."}}, "run_times": {"this_property": ["Our DFT code, r²SCAN single point (8 atoms, 48 k-points): 6 s on 4 vCPUs (AMD EPYC 9R45).", "Our DFT code, HSE06 single point with band energies (8 atoms, 75 k-points, bands at 2 k-points): 1.7 min on 16 vCPUs (AMD EPYC).", "Our DFT code, r²SCAN single point with band energies (8 atoms, 5×5×5 k-mesh, bands at 4 k-points): 13 s on 4 vCPUs (Intel Xeon 6975P-C).", "Our DFT code, r²SCAN DFPT Γ-point phonons, permittivity and Born charges with their ground state (8 atoms, 128 k-points, 432-point k-mesh for the density and further k-points of its own for the field's response): 4.8 min on 16 vCPUs (AMD EPYC).", "pydefect, finite-size charge corrections, 10 runs: 2 to 4 s each on 4 vCPUs (AMD EPYC), summing to 28 s.", "Its runs, timed or not, include those on the perfect crystal, and the semilocal search for the defect's structures."]}}